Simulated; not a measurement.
{"material": "amorphous Si₃₇Ge₂₇Te₃₆", "nominal_atomic_percent": {"Ge": 27.0, "Si": 37.0, "Te": 36.0}, "how_its_cells_were_made": "A learned potential (a NEP) cooled 6 melts of about 100 atoms (starting temperature 1200 K) at 0.7 K/ps, under 0.3 GPa, and another, PET-MAD, annealed them. VASP, in r²SCAN+rVV10 without spin, then relaxed each glass's atoms and volume at 0 K. The melts were cooled under a load, which was chosen to bring six trial glasses near their measured densities. So fast a quench leaves more disorder than a real glass has, and the composition may really crystallise or unmix.", "cell": "Number 2 of 6. One cell's values scatter about the glass's.", "atoms_in_the_cell": {"Ge": 27, "Si": 37, "Te": 36}, "structure": {"method": "A learned potential's quench, last relaxed in r²SCAN+rVV10 by our DFT code.", "cubic_cell_side_angstrom": 14.129, "positions_angstrom": {"Ge": [[0.46, 12.21, 2.64], [10.74, 8.59, 7.04], [12.02, 0.5, 8.52], [0.15, 6.09, 6.4], [5.67, 1.87, 8.0], [5.96, 12.41, 2.69], [8.84, 0.62, 5.63], [3.23, 7.8, 9.01], [5.58, 9.97, 3.08], [8.38, 12.18, 2.86], [12.87, 7.84, 0.0], [9.67, 7.72, 11.57], [0.39, 5.93, 0.87], [9.62, 9.12, 3.5], [11.04, 2.36, 12.19], [1.19, 13.84, 0.88], [6.59, 8.78, 6.58], [12.15, 4.56, 12.19], [2.01, 1.16, 6.41], [9.11, 1.89, 13.82], [2.11, 4.99, 4.2], [7.05, 3.44, 9.56], [9.33, 3.26, 8.54], [9.32, 10.19, 1.21], [12.49, 5.46, 9.98], [10.48, 5.39, 8.66], [8.55, 8.74, 8.02]], "Si": [[4.93, 13.67, 4.54], [3.8, 11.82, 5.58], [6.5, 0.24, 6.2], [8.8, 12.65, 8.62], [0.95, 7.76, 8.09], [3.46, 9.98, 4.15], [8.83, 6.87, 9.49], [2.12, 11.56, 7.24], [9.86, 5.81, 0.93], [7.64, 6.49, 1.12], [7.55, 8.72, 0.43], [0.52, 9.85, 7.07], [8.78, 10.52, 9.58], [5.9, 6.69, 11.81], [10.54, 1.74, 9.91], [11.06, 6.49, 13.16], [5.45, 10.88, 7.03], [3.96, 1.24, 3.19], [11.65, 9.9, 0.39], [11.31, 9.88, 5.11], [7.28, 8.67, 4.23], [6.54, 12.77, 7.89], [10.38, 13.5, 7.06], [4.62, 4.09, 0.83], [10.58, 9.79, 10.84], [7.5, 8.39, 12.29], [11.93, 9.15, 9.06], [11.35, 11.2, 12.57], [13.02, 12.77, 11.91], [3.49, 0.5, 1.01], [12.93, 0.92, 12.52], [6.72, 5.84, 9.74], [11.87, 11.9, 6.16], [6.27, 5.28, 13.71], [13.35, 12.86, 9.52], [13.54, 7.65, 9.86], [12.91, 11.02, 8.11]], "Te": [[9.16, 3.18, 5.95], [3.07, 6.01, 1.72], [10.23, 3.47, 1.64], [3.75, 10.41, 8.99], [0.65, 1.76, 11.09], [8.04, 11.45, 5.42], [13.72, 5.04, 3.18], [9.32, 12.32, 13.61], [5.12, 13.97, 9.63], [3.49, 3.18, 7.43], [6.73, 10.48, 11.07], [5.27, 6.58, 7.7], [8.87, 0.02, 10.66], [1.63, 13.45, 8.98], [11.07, 7.05, 2.8], [1.72, 2.23, 3.72], [3.01, 7.84, 5.35], [3.56, 2.4, 13.45], [7.95, 3.91, 12.35], [13.32, 1.32, 0.85], [12.13, 11.65, 2.17], [14.0, 13.07, 5.16], [0.55, 4.4, 12.86], [13.43, 2.17, 6.9], [13.71, 9.0, 4.81], [3.47, 7.29, 11.59], [0.26, 4.26, 8.56], [11.38, 6.13, 6.33], [9.64, 0.3, 3.19], [2.05, 10.2, 2.09], [6.86, 6.23, 3.53], [5.12, 9.22, 0.65], [0.06, 8.81, 11.99], [1.14, 12.16, 13.01], [5.8, 2.93, 2.78], [5.22, 13.01, 0.25]]}}, "density": {"method": "The volume that VASP's r²SCAN+rVV10 gave after the learned potential's quench.", "known_error": "It was about 4% under the measured density in 32 chalcogenide glasses and films.", "g_per_cm3": 4.47}, "thermal_conductivity": {"method": "Calculated by the harmonic theory of Allen and Feldman, in r²SCAN+rVV10 without spin, by our plane-wave PAW DFT code. That relaxed the cell's atoms again at its volume, to 0.003 eV/Å, and found its force constants by perturbation theory, at 300 eV and Γ. They were interpolated to 4×4×4 wavevectors. The long-ranged forces of the Born charges are left out in this cell, where the filled and empty levels at that k-point, which may be a defect's, lie within 0.5 eV, and the levels there are smeared by 0.05 eV. A mode's diffusivity sums its couplings to the others by the heat flux, and we gave that sum's delta function a Gaussian's standard deviation of 0.51 meV, which is four spacings of the lower half of the modes. The modes have Bose–Einstein statistics, and the structure is frozen at every temperature. Anharmonicity, the long free paths of sound waves, any electrons' heat and a film's interfaces are left out.", "known_error": "It usually reads low, and it failed its check on changes. For about 35 chalcogenide glasses and films at room temperature, it gave a median of about 0.75 of the measured value, and 0.6 to 1.15 for eight in ten. Most bulk selenides read about 0.7, as did Ge₂Sb₂Te₅, the best-measured film, while one laboratory's films and two Te-rich glasses mostly read high. It followed the changes among bulk Ge–Ga–Se glasses, but among like tellurides it did worse than assuming none. Other temperatures are unchecked, and many such glasses soften or crystallise below 600 K.", "at_300_k_w_per_m_k": 0.175, "along_x_y_and_z_at_300_k_w_per_m_k": [0.174, 0.185, 0.164], "by_temperature_w_per_m_k": {"100 K": 0.149, "150 K": 0.163, "200 K": 0.169, "250 K": 0.173, "300 K": 0.175, "400 K": 0.177, "500 K": 0.178, "600 K": 0.178}}, "run_times": ["r²SCAN+rVV10 relaxation, perturbation theory and Allen–Feldman sums in our DFT code (100 atoms): 616 s on 16 vCPUs (AMD EPYC)."]}